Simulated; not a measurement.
{"formula": "WFe4Ni", "space_group": "F-43m", "property": "magnetic moments under pressure", "method": {"name": "r²SCAN, from cells of slightly less and more volume with the shape and atoms relaxed, at 0 K", "program": "dft", "known_error": "In our tests of r²SCAN on three strongly magnetic metals, the net moment's fall with pressure was within 12% of the measured one in two of them, but three times too small in YFe₂, and in 29 crystals whose d ln m/d ln V was 1 or more, another meta-GGA found no magnetic order in half, and typically differed by a factor of two in the rest."}, "notes": ["The values leave out spin–orbit coupling.", "The remaining notes are on the crystal's structure and ground state.", "r²SCAN puts the magnetic metals Cr, Fe and Co too low in energy beside many of their compounds, so one that has been made can seem unstable, most of all where that element is among its competing phases.", "The magnetic orders were compared without spin–orbit coupling, which is strong on W, and can change which is lowest.", "r²SCAN can give a metal moments that are too large, or that the real one lacks, and can choose the wrong order."], "structure": {"cell": {"a": 6.592}, "sites": [["W", "4a", 0, 0, 0], ["Fe", "16e", 0.6251, 0.6251, 0.6251], ["Ni", "4c", 0.25, 0.25, 0.25]], "relaxed_in": "r²SCAN", "starting_structure": "a calculated one from the Alexandria database"}, "values": {"log_moment_slope_with_log_volume": 2.6, "hydrostatic_bulk_modulus_GPa": 149}, "ground_state": {"method": "r²SCAN", "program": "dft", "energy_above_hull_meV_per_atom": 248, "magnetic_order": "ferrimagnetic"}, "notes_on_the_results": {"notes": ["With 2% less and more volume (steps of 0.02 in ln V), and the shape and atoms relaxed, in the same magnetic order, the pressure changes by +3.09 and −2.89 GPa, which is a bulk modulus of 149 GPa.", "The integral of the spin density's size, which is 1.85 μB per atom, changes by −5.54% when squeezed and by +4.87% when stretched, so d ln m/d ln V is 2.60. The net moment changes by −0.442 and +0.359 μB per formula unit."]}, "run_times": {"this_property": ["r²SCAN relaxation in a fixed cell, 3 runs (6 atoms, 11×11×11 k-mesh, spin-polarised, 3 steps): 13 to 28 s each on 16 vCPUs (Intel Xeon), summing to 66 s."]}}